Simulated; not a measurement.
{"formula": "La2IrZn2", "space_group": "C2/m", "property": "orbital make-up of the electronic states", "method": {"name": "r²SCAN, with Löwdin's projections of the states", "program": "our DFT code", "known_error": "In our tests on 61 crystals, our DFT code and VASP agreed within 0.05 eV on a centre and 1 point on a share nine times in ten, but another choice of orbitals often changes a share by 10 to 60% of itself, and typically moves a centre by 0.1 eV, or by 0.3 for an early metal's d and 0.7 for a metal's p."}, "notes": ["Our DFT code projects the states on free atoms' orbitals, made orthogonal by Löwdin's method, and our own script averages over energy, so counts and shares are approximate.", "A shell's centre is the mean energy of the middle 80% of its filled states, over all its element's atoms, and its marks are the means around their 10% and 90% points. Its count includes its share of the bonds, so a formally empty shell has one too.", "In our tests against measurement (in arXiv:1505.05245 and arXiv:2007.11150), r²SCAN put the d states of Zn and Cd 1.6 to 3.2 eV too high.", "Energies are from the Fermi level, and states are counted down to −12 eV, or −17 for La 5d and Zn 3d. A shell may have gaps between its marks, so its centre is a mean and needn't be a level. Weight in a distant band can pull a mark far out, and the centre too.", "Densities of states are of both spins, and are converged to about 5%, except beside narrow peaks and in dips. Those at the Fermi level are averaged over about 0.1 eV, so beside a steep edge they take in its tail.", "The rest of the states lies in shells that aren't named, such as most elements' outer s, or in no orbital, as between the atoms. Most metals' empty p shells aren't projected on, so their neighbours' counts and shares take in part of that weight.", "The d shell of La is wide enough to take in part of the neighbours' states, so its weight in the filled states and at the Fermi level can be too high.", "The f shell of La is empty in the free atom, so its count is mixed in from other states, and its weight in the filled states and at the Fermi level depends much on the projection.", "These states are calculated without spin–orbit coupling, which would split Ir 5d."], "structure": {"cell": {"a": 11.48, "b": 4.003, "c": 12.065, "beta": 117.8}, "sites": [["La", "4i", 0.0771, 0, 0.3615], ["La", "4i", 0.2095, 0, 0.1211], ["Ir", "4i", 0.273, 0, 0.6957], ["Zn", "4i", 0.3818, 0, 0.4142], ["Zn", "4i", 0.4916, 0, 0.1132]], "relaxed_in": "r²SCAN", "starting_structure": "a calculated one from the Alexandria database"}, "values": {"filled_shells": {"La 5d": {"electrons_per_atom": 2.4, "centre_eV": -2.14, "lower_mark_eV": -5.0, "upper_mark_eV": -0.3}, "La 4f": {"electrons_per_atom": 0.2, "centre_eV": -1.83, "lower_mark_eV": -4.1, "upper_mark_eV": -0.2}, "Ir 5d": {"electrons_per_atom": 8.2, "centre_eV": -2.59, "lower_mark_eV": -3.9, "upper_mark_eV": -1.7}, "Zn 3d": {"electrons_per_atom": 9.9, "centre_eV": -7.35, "lower_mark_eV": -7.7, "upper_mark_eV": -7.1}}, "states_at_the_fermi_level_per_eV_per_atom": 0.7, "mean_states_per_eV_per_atom_in_ranges_from_the_fermi_level": {"−1.5 to 0 eV": 0.52, "−0.3 to 0 eV": 0.65, "0 to 0.3 eV": 0.77, "0 to 1.5 eV": 0.89}, "shares_at_the_fermi_level_percent": {"La 5d": 59, "Ir 5d": 8, "La 4f": 5, "Zn 3d": 1, "the rest": 27}, "states_at_the_fermi_level_per_eV_per_atom_of_its_element": {"La 5d": 1.04, "La 4f": 0.096, "Ir 5d": 0.26, "Zn 3d": 0.01}}, "ground_state": {"method": "r²SCAN", "program": "our DFT code", "energy_above_hull_meV_per_atom": 12, "magnetic_order": "none"}, "notes_on_the_results": {"notes": ["Within 1.5 eV of the Fermi level the density of states, per eV and atom and averaged over about 0.1 eV, is highest (1.12) at the upper end of that range. Within 1.5 eV of the Fermi level it is lowest (0.24) at −1.45 eV."]}, "run_times": {"this_property": ["Our DFT code, r²SCAN single point with density of states (10 atoms, 10×10×10 k-mesh, 18×18×18 k-mesh for the density of states): 3.9 min on 16 vCPUs (AMD EPYC)."]}}